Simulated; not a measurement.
{"formula": "Tl2CeSe2Cl2", "space_group": "I4/mmm", "property": "refractive index and optical absorption", "method": {"name": "r²SCAN+rVV10 by independent particles, moved to HSE06's gap, without excitons, local fields, phonons or spin–orbit coupling", "program": "dft", "known_error": "In our tests on 54 crystals with direct gaps over 1.2 eV, it missed the refractive index measured below the gap by 3% on average, while Abbe numbers were about a quarter too high, and absorption near the edge was often only half the measured."}, "notes": ["If p, d or f levels of Tl form a band edge, spin–orbit coupling mixes them, which can brighten a weak or forbidden transition, though not one that parity forbids, and can shrink the spread between polarisations. r²SCAN+rVV10 misplaces the f levels of Ce, so the transitions from or to them are unreliable.", "The onsets share the error of HSE06's gap. In our three tests on gaps that end in an empty f level, HSE06 without spin–orbit coupling lay 0 to 1.1 eV above the measured optical gap.", "In our tests on five halides of Tl or Pb, HSE06's gap with the coupling was 0.4 to 1.0 eV narrower than the measured one.", "Coordinates of k are in the reciprocal axes of the conventional cell.", "The remaining notes are on the crystal's structure and ground state.", "Without spin–orbit coupling, a narrow gap in r²SCAN+rVV10 of a compound of Sb, Te, Hg or Tl can be too wide as well as too narrow."], "caution": "Some of these results are doubtful; see the notes after them.", "values": {"refractive_index_at_long_wavelengths": 2.52, "electronic_permittivity": 6.35, "refractive_index_at_589_nm": 2.64, "refractive_index_at_589_nm_by_polarisation": {"across c": 2.61, "along c": 2.71}, "birefringence_at_long_wavelengths": 0.361, "birefringence_at_589_nm": 0.098, "abbe_number": null, "onset_of_direct_absorption_at_1_per_μm_eV": 1.29, "onset_above_band_gap_eV": 0.04, "onset_of_direct_absorption_at_10_per_μm_eV": 1.97, "direct_absorption_at_589_nm_per_μm": 14, "efficiency_of_an_ideal_solar_cell_0.5_μm_thick_by_direct_absorption_percent": 31.8}, "structure": {"cell": {"a": 5.563, "c": 15.539}, "sites": [["Tl", "4e", 0, 0, 0.3741], ["Ce", "2a", 0, 0, 0], ["Se", "4c", 0, 0.5, 0], ["Cl", "4e", 0, 0, 0.1713]], "relaxed_in": "r²SCAN+rVV10", "starting_structure": "a calculated one from the Alexandria database"}, "ground_state": {"method": "r²SCAN+rVV10", "program": "dft", "energy_above_hull_meV_per_atom": 139, "magnetic_order": "none"}, "notes_on_the_results": {"notes": ["Every transition is moved up by 0.58 eV, which makes the least direct gap 1.25 eV, as in HSE06. That is also its band gap.", "The transition across r²SCAN+rVV10's least direct gap, at the zone-boundary point k = (0.5, 0.5, 0), is forbidden or nearly so: its Kane energy 2|p|²/m is under 0.01 eV. The first transition at that point whose mean Kane energy is 1 eV or more lies 3.01 eV higher.", "Some polarisation reaches 1 per μm at 1.28 eV, and at 1.91 eV all of them do, a spread of 0.63 eV. By axis, it is first reached at 1.28 eV across c and 1.91 eV along c.", "Up to 8 eV, the mean ε₂, smoothed by 0.1 eV, has 7 peaks, of which the lowest in energy and the most prominent are 2.1 at 1.5 eV, 4.2 at 2.9 eV, 7.9 at 4.5 eV and 7.9 at 5.3 eV.", "Light of 589 nm lies above the direct gap, so the index there is the real part of a complex one, which we haven't tested and which can change fast with the wavelength. The mean index doesn't rise from 656 nm to 486, where it is 2.84 and 2.27, so it has no Abbe number.", "Sunlight (AM1.5G) offers 37.6 mA/cm² above the band gap of 1.25 eV, of which a film 500 nm thick on a mirror, with no reflection at its front, absorbs 36.2. With only the radiative loss of a perfect absorber with that gap, a film's efficiency would be 31.8%.", "Spin–orbit coupling, which is left out, narrows the least direct gap by 0.22 eV, and may move the onsets by as much."]}, "run_times": {"this_property": ["HSE06 single point with band energies (7 atoms, 75 k-points, bands at 5 k-points): 81 s on 16 vCPUs (Intel Xeon).", "r²SCAN+rVV10 single point with independent-particle optics (7 atoms, 147 k-points, 96 bands, k·p interpolation between the k-points): 1.7 min on 4 vCPUs (Intel Xeon).", "r²SCAN+rVV10 single point with independent-particle optics (7 atoms, 147 k-points, 1 k-point for the optics, 25 empty bands): 58 s on 4 vCPUs (Intel Xeon).", "Together these used 32 vCPU-minutes."]}}